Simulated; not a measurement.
{"material": "amorphous SiO₂/largely crystalline HfO₂ with an oxide layer of 75% Pm and 25% Mg", "family": "dipole layers between amorphous silica and largely crystalline hafnia", "design": {"dopant": "Pm", "codopant": "Mg", "share": 25}, "added_cations_1e14_per_cm2": {"Mg": 1.81, "Pm": 5.44}, "method": "Learned potentials made this structure. NEP89 quenched the two films, and PET-MAD relaxed them, and then, with every mass set to 25 u, melted the middle of the stack at 5000 K, held it at 3200 K for 4.5 ps, cooled it to 1400 K in 9 ps and then to 100 K, and relaxed it. r²SCAN in our DFT code at 500 eV (PAW, Γ point, dipole correction) then relaxed it for up to 12 steps, towards 0.12 eV/Å. Atoms tagged 0 stayed where the potentials put them, and those tagged 2 moved as one body. The undoped stacks' and crystalline oxides' values were calculated beforehand in our DFT code, with the same PAW files. A threshold shift is the vacuum step of a blank, which is the same stack with a layer of HfO₂, less this stack's. The learned potential is poor for open 4f shells, so it melted La in place of Pm, and only the DFT relaxation tells the two apart. There Pm is trivalent, with its 4f electrons held in the core, so their levels are left out of the gap.", "check_against_measurements": "This method missed its check: for six elements, differences between mean shifts were 0.32 V off, where 0.25 was allowed and predicting no change gives 0.44. That supports a large change's direction, and not its size. The other quantities are unchecked. No measured shift was compared for Pm.", "limits": "There is no silicon channel, gate metal or fixed charge, and the layer was put at the interface by hand. The potentials have no explicit long-range electrostatics. PET-MAD's energies favour large dipoles more than r²SCAN's do, so it probably exaggerates differences between layers. The slab's free faces can set its gap. The melt's height is fixed by an assumed volume for each oxide, which the added thickness mostly repeats.", "note": "This is one small glass. Its step scatters from glass to glass by 0.6 to 1.2 V, depending on the layer, so only the mean of many is a prediction. A state's shares are as our DFT code divides it among the atoms, and another division would give other shares.", "caution": "Some of these results are doubtful; see the notes after them.", "zero_of_the_shifts": "The blank only adds HfO₂ to HfO₂, which should shift nothing, yet its vacuum step lies 0.26 ± 0.05 V from that of the stack with no layer, for an unknown cause. So the zero of these shifts is unsure by about that much, and those from the blank were mostly more negative than the measured ones.", "threshold_shift_of_all_cells_V": {"mean": -0.619, "standard_error": 0.078, "cells": 128, "mean_from_the_stack_with_no_layer": -0.355}, "r2SCAN": {"vacuum_step_hafnia_less_silica_eV": -0.782, "slab_gap_eV": 3.796, "highest_filled_state_shares": {"O": 0.95, "Si": 0.0, "Hf": 0.04, "Pm": 0.0, "Mg": 0.0}, "lowest_empty_state_shares": {"O": 0.46, "Si": 0.0, "Hf": 0.52, "Pm": 0.01, "Mg": 0.0}, "threshold_shift_V": -0.92, "largest_force_left_eV_per_angstrom": 0.11, "dopants": {"Mg": {"effective_coordination_number": 4.43, "oxygen_bond_angstrom": 2.054, "share_of_its_oxygens_on_Si": 0.44, "share_of_its_oxygens_on_Hf": 0.67}, "Pm": {"effective_coordination_number": 5.93, "oxygen_bond_angstrom": 2.399, "share_of_its_oxygens_on_Si": 0.19, "share_of_its_oxygens_on_Hf": 0.87}}, "Si_O_Si_bridges": 45, "oxygens_on_one_Si": 7, "O_O_bonds": 0}, "structure_from_the_learned_potentials": {"cell_angstrom": [10.5, 10.5, 29.0], "elements": "O O O O O Si Si Si Si O Si Si O O O O O O O O Si Si O O Si Si O O O O Si O O Si Si O O Si O O Si Si Si Si O Si O O O O O O Si Si O O O Si O O O O O Si O O O O O Si O O Hf O Hf Hf Hf Hf O O O O O O O O O O O Hf O O O O O O O O O O O O O O Hf Hf Hf O O O O O Hf Hf Hf O O O O O Hf Hf Hf Hf Hf Hf O Hf O Hf Hf O O O O O Hf Hf O O Hf O O O Pm O Pm O O O O Pm Pm O O Mg Mg O Pm Pm O O O", "tags": "0110100111100100111001010110001111000011111110111000011100000000001110012211112111212112212221211212122112122121212112121221222211221111212221121111111111111111111", "positions_angstrom": [[1.5, 6.109, 8.669], [0.341, 3.521, 14.692], [9.451, 7.323, 12.071], [9.453, 1.032, 5.342], [1.178, 8.73, 12.33], [4.208, 8.184, 6.347], [9.647, 2.476, 6.137], [10.474, 4.988, 14.062], [10.325, 8.573, 11.495], [3.866, 9.413, 10.783], [7.254, 4.229, 9.599], [3.072, 6.487, 8.536], [7.533, 4.379, 8.038], [10.001, 4.877, 12.529], [8.498, 3.562, 5.723], [2.8, 2.696, 7.661], [2.23, 1.387, 9.97], [0.364, 1.773, 11.723], [5.916, 6.674, 14.746], [9.347, 2.106, 7.7], [7.524, 4.675, 6.452], [9.053, 5.65, 11.435], [7.769, 8.031, 7.781], [3.672, 3.856, 13.998], [6.704, 9.218, 7.81], [0.145, 6.955, 9.04], [7.516, 5.949, 12.223], [3.265, 4.152, 5.577], [8.193, 6.123, 6.067], [9.105, 8.671, 5.541], [2.024, 1.881, 11.512], [5.448, 2.609, 12.396], [9.236, 0.762, 9.811], [6.567, 1.98, 11.314], [9.963, 10.041, 5.853], [0.976, 9.902, 5.334], [5.645, 8.907, 6.626], [2.952, 1.328, 8.526], [2.851, 3.345, 11.52], [2.777, 1.129, 12.728], [6.08, 6.002, 11.46], [3.969, 7.868, 11.321], [9.461, 0.98, 11.386], [4.126, 3.738, 12.476], [9.68, 6.05, 9.938], [2.338, 2.895, 6.104], [8.055, 1.686, 11.925], [3.453, 6.866, 10.131], [6.271, 5.486, 9.942], [3.351, 7.867, 7.7], [0.69, 3.065, 5.972], [9.98, 10.101, 7.476], [4.397, 5.188, 6.215], [4.983, 10.234, 9.936], [5.93, 9.156, 9.227], [6.516, 2.791, 9.926], [5.934, 4.643, 6.012], [2.359, 10.478, 5.949], [3.961, 5.355, 7.783], [3.424, 9.337, 5.527], [2.252, 0.192, 7.581], [2.692, 1.472, 5.354], [4.458, 0.77, 8.789], [8.807, 7.499, 6.674], [10.143, 7.243, 7.537], [4.354, 6.725, 5.6], [0.258, 8.339, 9.927], [8.419, 4.234, 10.694], [5.788, 0.544, 11.118], [9.003, 0.622, 8.257], [7.481, 0.161, 7.827], [3.484, 7.823, 12.911], [3.905, 4.889, 23.237], [5.055, 3.138, 23.662], [3.631, 7.347, 20.03], [9.584, 2.55, 16.106], [2.957, 9.187, 16.995], [9.523, 5.776, 17.274], [10.305, 3.148, 23.666], [0.979, 10.191, 19.987], [1.211, 2.733, 17.179], [3.916, 3.19, 19.024], [2.613, 3.146, 23.613], [4.805, 1.616, 15.045], [5.376, 4.889, 21.848], [2.679, 0.599, 17.713], [5.698, 6.646, 20.004], [5.374, 8.391, 21.846], [10.302, 10.147, 23.661], [1.583, 8.174, 14.146], [7.86, 10.145, 23.612], [7.902, 8.395, 21.654], [5.376, 1.392, 21.843], [5.742, 9.778, 13.974], [2.61, 10.142, 23.609], [9.754, 1.202, 17.821], [3.798, 8.843, 18.87], [2.654, 1.398, 21.654], [1.272, 3.006, 19.788], [2.652, 8.396, 21.649], [2.521, 9.791, 15.061], [5.052, 10.141, 23.658], [5.05, 6.639, 23.661], [1.539, 7.001, 20.01], [1.043, 1.358, 18.727], [1.24, 10.147, 22.136], [9.793, 9.783, 16.513], [7.903, 4.893, 21.656], [10.301, 6.644, 23.662], [6.404, 3.051, 20.028], [7.858, 6.648, 23.612], [9.018, 9.431, 18.565], [6.494, 3.142, 22.136], [4.73, 8.176, 14.623], [1.244, 3.148, 22.138], [0.942, 8.798, 17.58], [6.157, 4.862, 17.607], [7.905, 1.397, 21.655], [7.923, 9.736, 15.872], [7.862, 3.145, 23.613], [5.344, 4.634, 19.312], [3.903, 8.39, 23.234], [9.153, 8.394, 23.24], [2.258, 4.211, 18.273], [6.49, 6.641, 22.137], [9.156, 4.894, 23.24], [2.609, 6.646, 23.605], [3.908, 1.391, 23.237], [3.552, 5.741, 18.876], [6.288, 0.487, 15.829], [6.491, 10.143, 22.136], [0.125, 8.396, 21.85], [6.071, 1.051, 17.719], [0.029, 0.826, 15.482], [3.358, 4.143, 16.53], [9.332, 6.813, 19.026], [9.157, 1.396, 23.241], [0.116, 8.344, 19.399], [0.126, 1.4, 21.85], [2.654, 4.891, 21.652], [1.239, 6.645, 22.133], [8.179, 7.195, 16.708], [3.031, 7.426, 15.684], [0.124, 4.895, 21.848], [2.387, 1.94, 15.216], [4.96, 9.232, 16.423], [7.152, 8.11, 18.568], [1.034, 5.578, 17.244], [10.319, 8.475, 15.024], [5.563, 7.53, 11.538], [9.48, 9.932, 11.894], [7.878, 1.396, 19.247], [4.479, 0.98, 19.469], [7.664, 2.127, 15.62], [1.22, 6.057, 14.183], [2.357, 5.582, 15.703], [4.675, 0.724, 13.132], [9.04, 3.904, 17.498], [5.593, 4.045, 15.62], [8.107, 7.555, 14.386], [6.436, 10.198, 20.021], [9.29, 5.531, 15.056], [4.899, 5.099, 12.1]]}, "structure_after_r2SCAN": {"cell_angstrom": [10.5, 10.5, 29.0], "elements": "O O O O O Si Si Si Si O Si Si O O O O O O O O Si Si O O Si Si O O O O Si O O Si Si O O Si O O Si Si Si Si O Si O O O O O O Si Si O O O Si O O O O O Si O O O O O Si O O Hf O Hf Hf Hf Hf O O O O O O O O O O O Hf O O O O O O O O O O O O O O Hf Hf Hf O O O O O Hf Hf Hf O O O O O Hf Hf Hf Hf Hf Hf O Hf O Hf Hf O O O O O Hf Hf O O Hf O O O Pm O Pm O O O O Pm Pm O O Mg Mg O Pm Pm O O O", "tags": "0110100111100100111001010110001111000011111110111000011100000000001110012211112111212112212221211212122112122121212112121221222211221111212221121111111111111111111", "positions_angstrom": [[1.5, 6.109, 8.669], [0.447, 3.124, 14.473], [9.493, 7.166, 12.056], [9.453, 1.032, 5.342], [1.228, 8.554, 12.282], [4.208, 8.184, 6.347], [9.647, 2.476, 6.137], [10.614, 4.626, 13.888], [10.338, 8.458, 11.509], [3.912, 9.355, 10.808], [7.259, 4.135, 9.577], [3.072, 6.487, 8.536], [7.533, 4.379, 8.038], [10.09, 4.671, 12.368], [8.498, 3.562, 5.723], [2.8, 2.696, 7.661], [2.223, 1.344, 9.96], [0.365, 1.679, 11.711], [6.073, 6.321, 14.523], [9.347, 2.106, 7.7], [7.524, 4.675, 6.452], [9.101, 5.505, 11.366], [7.769, 8.031, 7.781], [3.752, 3.789, 13.968], [6.704, 9.218, 7.81], [0.129, 6.915, 9.03], [7.567, 5.792, 12.172], [3.265, 4.152, 5.577], [8.193, 6.123, 6.067], [9.105, 8.671, 5.541], [2.014, 1.799, 11.511], [5.515, 2.612, 12.396], [9.23, 0.707, 9.811], [6.586, 1.933, 11.317], [9.963, 10.041, 5.853], [0.976, 9.902, 5.334], [5.645, 8.907, 6.626], [2.952, 1.328, 8.526], [2.858, 3.252, 11.534], [2.781, 1.004, 12.69], [6.119, 5.907, 11.435], [4.047, 7.778, 11.258], [9.469, 0.876, 11.389], [4.16, 3.676, 12.432], [9.666, 5.957, 9.87], [2.338, 2.895, 6.104], [8.059, 1.581, 11.925], [3.502, 6.812, 10.086], [6.296, 5.397, 9.92], [3.351, 7.867, 7.7], [0.69, 3.065, 5.972], [9.98, 10.101, 7.476], [4.397, 5.188, 6.215], [4.978, 10.215, 9.923], [5.93, 9.144, 9.221], [6.524, 2.695, 9.895], [5.934, 4.643, 6.012], [2.359, 10.478, 5.949], [3.961, 5.355, 7.783], [3.424, 9.337, 5.527], [2.252, 0.192, 7.581], [2.692, 1.472, 5.354], [4.458, 0.77, 8.789], [8.807, 7.499, 6.674], [10.143, 7.243, 7.537], [4.354, 6.725, 5.6], [0.204, 8.284, 9.919], [8.455, 4.1, 10.626], [5.757, 0.519, 11.122], [9.003, 0.622, 8.257], [7.481, 0.161, 7.827], [3.521, 7.578, 12.788], [4.035, 4.237, 22.883], [5.185, 2.486, 23.308], [3.829, 6.779, 19.702], [9.685, 2.089, 15.874], [3.101, 8.744, 16.786], [9.678, 5.294, 17.031], [10.435, 2.495, 23.312], [1.162, 9.595, 19.678], [1.265, 2.22, 16.972], [3.992, 2.63, 18.847], [2.743, 2.493, 23.259], [4.859, 1.21, 14.861], [5.506, 4.237, 21.494], [2.84, 0.149, 17.528], [5.908, 6.029, 19.673], [5.505, 7.739, 21.492], [10.432, 9.494, 23.307], [1.679, 7.783, 14.019], [7.99, 9.493, 23.258], [8.032, 7.742, 21.3], [5.506, 0.74, 21.489], [5.797, 9.431, 13.746], [2.74, 9.49, 23.255], [9.811, 0.725, 17.607], [3.96, 8.324, 18.617], [2.784, 0.745, 21.3], [1.35, 2.463, 19.549], [2.783, 7.744, 21.295], [2.623, 9.426, 14.903], [5.182, 9.489, 23.305], [5.18, 5.987, 23.307], [1.723, 6.373, 19.646], [1.137, 0.837, 18.495], [1.371, 9.495, 21.782], [9.887, 9.319, 16.313], [8.034, 4.241, 21.302], [10.431, 5.992, 23.308], [6.51, 2.366, 19.686], [7.989, 5.996, 23.258], [9.204, 8.928, 18.362], [6.624, 2.489, 21.782], [4.864, 7.78, 14.428], [1.374, 2.496, 21.784], [1.09, 8.302, 17.284], [6.283, 4.175, 17.31], [8.035, 0.745, 21.301], [8.04, 9.276, 15.584], [7.992, 2.493, 23.259], [5.484, 4.011, 19.01], [4.033, 7.738, 22.88], [9.283, 7.742, 22.886], [2.362, 3.707, 18.053], [6.62, 5.989, 21.783], [9.286, 4.242, 22.886], [2.739, 5.994, 23.251], [4.038, 0.739, 22.883], [3.753, 5.19, 18.535], [6.401, 0.011, 15.563], [6.622, 9.49, 21.782], [0.255, 7.744, 21.496], [6.203, 0.576, 17.458], [0.164, 0.369, 15.299], [3.457, 3.479, 16.362], [9.493, 6.279, 18.836], [9.287, 0.744, 22.887], [0.336, 7.777, 19.098], [0.256, 0.748, 21.496], [2.784, 4.239, 21.298], [1.369, 5.993, 21.779], [8.296, 6.744, 16.579], [3.184, 7.003, 15.476], [0.255, 4.243, 21.494], [2.469, 1.473, 15.125], [5.09, 8.837, 16.187], [7.445, 7.501, 18.545], [1.186, 5.068, 16.969], [10.396, 8.015, 14.848], [5.644, 7.451, 11.47], [9.51, 9.828, 11.886], [7.959, 0.716, 18.953], [4.657, 0.481, 19.151], [7.744, 1.69, 15.354], [1.38, 5.66, 13.995], [2.65, 5.033, 15.38], [4.643, 0.362, 12.991], [9.181, 3.443, 17.244], [5.667, 3.375, 15.388], [8.227, 7.122, 14.312], [6.572, 9.535, 19.669], [9.43, 5.169, 14.874], [4.866, 5.053, 11.997]]}, "notes_on_the_results": {"known_limit": "Where our DFT code holds a lanthanide's 4f shell in the core, it uses pslibrary's PAW files with an added f projector. That projector was set by agreement with VASP, so a repeat in VASP isn't wholly independent. "}, "run_times": ["melt and quench of 2 cells with the learned potential PET-MAD, 64 runs (163 atoms): 2,687 to 6,973 s each on 4 vCPUs (AMD EPYC, Intel Xeon).", "r²SCAN relaxation in our DFT code, 128 runs (163 atoms): 160 to 1,145 s each on 16 vCPUs (AMD EPYC, Intel Xeon).", "HSE06 single point in our DFT code, 4 runs (163 atoms): 549 to 961 s each on 16 vCPUs (AMD EPYC, Intel Xeon)."]}